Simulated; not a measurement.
{"material": "amorphous SiO₂/largely crystalline HfO₂ with an oxide layer of 50% La and 50% Na", "family": "dipole layers between amorphous silica and largely crystalline hafnia", "design": {"dopant": "Na", "codopant": "La", "share": 50}, "added_cations_1e14_per_cm2": {"La": 3.63, "Na": 3.63}, "method": "Learned potentials made this structure. NEP89 quenched the two films, and PET-MAD relaxed them, and then, with every mass set to 25 u, melted the middle of the stack at 5000 K, held it at 3200 K for 4.5 ps, cooled it to 1400 K in 9 ps and then to 100 K, and relaxed it. r²SCAN at 500 eV (PAW, Γ point, dipole correction) then relaxed it for up to 12 steps, towards 0.12 eV/Å. Atoms tagged 0 stayed where the potentials put them, and those tagged 2 moved as one body. The undoped stacks' and crystalline oxides' values were calculated beforehand in the DFT code, with the same PAW files. A threshold shift is the vacuum step of a blank, which is the same stack with a layer of HfO₂, less this stack's.", "check_against_measurements": "This method missed its check: for six elements, differences between mean shifts were 0.32 V off, where 0.25 was allowed and predicting no change gives 0.44. That supports a large change's direction, and not its size. The other quantities are unchecked. No measured shift was compared for Na.", "limits": "There is no silicon channel, gate metal or fixed charge, and the layer was put at the interface by hand. The potentials have no explicit long-range electrostatics. PET-MAD's energies favour large dipoles more than r²SCAN's do, so it probably exaggerates differences between layers. The slab's free faces can set its gap. The melt's height is fixed by an assumed volume for each oxide, which the added thickness mostly repeats.", "note": "This is one small glass. Its step scatters from glass to glass by 0.6 to 1.2 V, depending on the layer, so only the mean of many is a prediction. A state's shares are as the DFT code divides it among the atoms, and another division would give other shares.", "zero_of_the_shifts": "The blank only adds HfO₂ to HfO₂, which should shift nothing, yet its vacuum step lies 0.26 ± 0.05 V from that of the stack with no layer, for an unknown cause. So the zero of these shifts is unsure by about that much, and those from the blank were mostly more negative than the measured ones.", "threshold_shift_of_all_cells_V": {"mean": -1.167, "standard_error": 0.083, "cells": 125, "mean_from_the_stack_with_no_layer": -0.897}, "r2SCAN": {"vacuum_step_hafnia_less_silica_eV": -0.375, "slab_gap_eV": 4.011, "highest_filled_state_shares": {"O": 0.94, "Si": 0.0, "Hf": 0.04, "Na": 0.0, "La": 0.01}, "lowest_empty_state_shares": {"O": 0.41, "Si": 0.0, "Hf": 0.58, "Na": 0.0, "La": 0.0}, "threshold_shift_V": -1.233, "largest_force_left_eV_per_angstrom": 0.07, "dopants": {"La": {"effective_coordination_number": 5.26, "oxygen_bond_angstrom": 2.421, "share_of_its_oxygens_on_Si": 0.32, "share_of_its_oxygens_on_Hf": 0.84}, "Na": {"effective_coordination_number": 4.65, "oxygen_bond_angstrom": 2.444, "share_of_its_oxygens_on_Si": 0.5, "share_of_its_oxygens_on_Hf": 0.56}}, "Si_O_Si_bridges": 43, "oxygens_on_one_Si": 10, "O_O_bonds": 0}, "structure_from_the_learned_potentials": {"cell_angstrom": [10.5, 10.5, 29.0], "elements": "O O O Si O Si O Si O O O Si Si O Si O Si O O Si O O O Si Si O O O Si Si O Si O Si O Si O Si O Si O O Si O Si O O O O Si O O O O O O O O O O Si O Si O Si O O O O O Si O Hf Hf O Hf O O O O O O Hf O Hf Hf O Hf O Hf O O O O O Hf Hf Hf O O Hf O Hf O O O O Hf Hf O O O Hf O O O Hf O O Hf O O O Hf O O O O O O Hf O Hf O O O Hf O O Hf O O Hf O Na Na La O O La O O O O La La Na O O Na", "tags": "1110100110100011111010010000001110010101011001001011010100111100100011102221121221221211112211121112121211212121221211222122212121112122121212211111111111111111", "positions_angstrom": [[2.313, 5.394, 9.779], [5.198, 6.132, 14.382], [4.44, 0.418, 9.957], [3.048, 6.274, 8.645], [5.43, 5.712, 9.906], [3.704, 4.766, 6.179], [3.866, 1.414, 7.69], [2.951, 0.328, 10.659], [5.409, 10.059, 12.321], [5.513, 8.206, 5.565], [3.946, 3.763, 19.122], [8.765, 9.824, 6.497], [5.03, 0.634, 8.507], [2.208, 0.648, 5.741], [10.187, 6.462, 12.317], [8.511, 9.263, 17.514], [5.624, 7.169, 9.224], [6.572, 7.86, 12.9], [8.563, 1.45, 10.008], [8.962, 6.721, 6.689], [2.937, 4.58, 14.121], [8.94, 5.704, 7.968], [10.147, 10.12, 5.653], [2.323, 5.114, 12.703], [7.987, 1.631, 8.484], [7.657, 6.452, 5.718], [0.04, 3.918, 9.126], [5.44, 9.821, 7.615], [5.764, 9.775, 6.008], [8.961, 4.293, 8.765], [9.757, 7.932, 12.759], [5.909, 7.608, 14.393], [1.802, 1.123, 9.711], [3.611, 1.467, 6.089], [2.461, 5.691, 5.576], [4.98, 4.961, 11.275], [8.666, 0.412, 7.687], [9.112, 0.2, 10.951], [1.766, 6.825, 7.823], [1.093, 10.135, 9.343], [6.324, 6.992, 7.762], [8.142, 4.505, 10.147], [3.951, 5.442, 15.178], [6.371, 1.542, 8.557], [6.106, 6.777, 6.157], [7.805, 9.829, 11.36], [8.414, 3.063, 7.835], [5.112, 5.533, 5.753], [2.263, 9.379, 10.231], [1.471, 6.856, 6.214], [6.173, 8.235, 10.286], [10.13, 9.893, 9.946], [4.819, 0.511, 5.413], [10.478, 6.129, 10.718], [8.879, 8.308, 7.094], [6.373, 4.962, 12.141], [3.632, 4.993, 7.8], [3.628, 3.132, 5.767], [4.688, 8.692, 14.702], [9.888, 0.509, 12.329], [6.47, 8.988, 11.737], [3.691, 5.697, 11.982], [1.202, 9.896, 6.159], [1.726, 8.403, 5.68], [7.889, 4.459, 11.772], [1.096, 9.805, 7.764], [4.09, 7.516, 8.843], [7.354, 10.024, 5.681], [8.998, 5.341, 12.612], [1.464, 4.094, 11.654], [0.867, 4.843, 10.282], [10.402, 6.494, 5.947], [4.149, 9.261, 23.153], [9.406, 9.256, 23.165], [5.295, 0.508, 23.587], [2.761, 8.973, 19.296], [6.825, 4.032, 20.031], [0.369, 2.256, 21.769], [4.617, 1.359, 14.394], [5.621, 5.76, 21.768], [5.292, 4.011, 23.582], [7.122, 2.87, 15.089], [4.145, 5.758, 23.153], [8.151, 2.256, 21.582], [2.448, 2.539, 19.351], [1.486, 0.508, 22.051], [6.897, 7.516, 19.933], [0.406, 5.918, 19.428], [2.032, 9.257, 13.044], [7.805, 5.687, 19.241], [0.372, 9.258, 21.77], [8.147, 5.76, 21.582], [1.338, 8.854, 17.833], [5.996, 5.614, 18.176], [8.26, 5.054, 17.118], [1.481, 7.507, 22.047], [0.243, 9.46, 13.703], [2.518, 8.53, 16.211], [9.295, 7.145, 19.054], [2.855, 0.513, 23.526], [3.669, 10.197, 13.746], [0.048, 7.502, 23.58], [4.693, 5.491, 19.684], [5.291, 7.508, 23.584], [4.592, 4.255, 16.072], [6.878, 0.389, 19.845], [8.11, 0.508, 23.544], [6.532, 3.923, 16.642], [4.146, 2.258, 23.155], [1.434, 7.53, 20.024], [2.894, 5.754, 21.564], [1.132, 6.164, 13.052], [1.483, 4.006, 22.048], [2.9, 9.269, 21.565], [3.834, 9.223, 17.636], [5.626, 9.261, 21.774], [7.938, 2.1, 19.311], [2.479, 10.364, 15.401], [2.852, 4.009, 23.521], [9.403, 2.254, 23.165], [0.366, 5.755, 21.765], [1.418, 4.1, 19.985], [8.106, 7.509, 23.538], [6.737, 4.009, 22.064], [0.048, 4.005, 23.583], [0.603, 5.694, 17.513], [2.899, 2.256, 21.564], [9.378, 0.443, 19.472], [2.852, 7.51, 23.516], [6.507, 2.428, 17.885], [8.183, 9.322, 19.459], [9.424, 4.417, 19.341], [9.401, 5.754, 23.164], [0.548, 8.297, 15.362], [8.105, 4.007, 23.538], [8.155, 9.266, 21.583], [10.244, 3.858, 17.245], [0.053, 0.505, 23.585], [3.92, 7.204, 19.351], [6.741, 0.509, 22.068], [9.086, 2.242, 17.62], [5.626, 2.258, 21.774], [6.736, 7.509, 22.065], [3.176, 0.957, 12.092], [6.016, 0.777, 16.222], [2.948, 2.536, 15.601], [0.044, 0.324, 17.357], [2.104, 0.498, 19.712], [9.99, 0.343, 15.035], [9.215, 7.322, 16.425], [7.037, 7.642, 15.534], [4.599, 3.43, 11.013], [1.392, 2.549, 17.641], [10.419, 3.757, 15.345], [9.234, 2.341, 14.134], [5.651, 2.033, 12.574], [3.133, 3.091, 9.311], [3.171, 6.612, 15.954], [7.92, 2.932, 12.254], [5.513, 7.747, 17.528]]}, "structure_after_r2SCAN": {"cell_angstrom": [10.5, 10.5, 29.0], "elements": "O O O Si O Si O Si O O O Si Si O Si O Si O O Si O O O Si Si O O O Si Si O Si O Si O Si O Si O Si O O Si O Si O O O O Si O O O O O O O O O O Si O Si O Si O O O O O Si O Hf Hf O Hf O O O O O O Hf O Hf Hf O Hf O Hf O O O O O Hf Hf Hf O O Hf O Hf O O O O Hf Hf O O O Hf O O O Hf O O Hf O O O Hf O O O O O O Hf O Hf O O O Hf O O Hf O O Hf O Na Na La O O La O O O O La La Na O O Na", "tags": "1110100110100011111010010000001110010101011001001011010100111100100011102221121221221211112211121112121211212121221211222122212121112122121212211111111111111111", "positions_angstrom": [[2.304, 5.409, 9.771], [5.166, 5.74, 14.26], [4.411, 0.374, 9.941], [3.048, 6.274, 8.645], [5.376, 5.622, 9.86], [3.704, 4.766, 6.179], [3.866, 1.414, 7.69], [2.936, 0.218, 10.651], [5.415, 9.9, 12.36], [5.513, 8.206, 5.565], [3.986, 3.062, 18.916], [8.765, 9.824, 6.497], [5.03, 0.634, 8.507], [2.208, 0.648, 5.741], [10.183, 6.202, 12.357], [8.612, 8.548, 17.345], [5.609, 7.098, 9.227], [6.547, 7.663, 12.891], [8.579, 1.34, 9.995], [8.962, 6.721, 6.689], [2.998, 4.149, 13.918], [8.94, 5.704, 7.968], [10.147, 10.12, 5.653], [2.354, 4.878, 12.602], [7.987, 1.631, 8.484], [7.657, 6.452, 5.718], [0.04, 3.918, 9.126], [5.44, 9.821, 7.615], [5.764, 9.775, 6.008], [8.961, 4.293, 8.765], [9.73, 7.647, 12.839], [5.871, 7.225, 14.334], [1.755, 1.041, 9.764], [3.611, 1.467, 6.089], [2.461, 5.691, 5.576], [4.99, 4.855, 11.251], [8.666, 0.412, 7.687], [9.112, 0.054, 10.91], [1.766, 6.825, 7.823], [1.071, 10.058, 9.346], [6.324, 6.992, 7.762], [8.139, 4.422, 10.144], [3.967, 4.969, 15.042], [6.371, 1.542, 8.557], [6.106, 6.777, 6.157], [7.825, 9.682, 11.393], [8.414, 3.063, 7.835], [5.112, 5.533, 5.753], [2.265, 9.282, 10.169], [1.471, 6.856, 6.214], [6.182, 8.125, 10.306], [10.096, 9.739, 9.88], [4.819, 0.511, 5.413], [10.469, 6.02, 10.751], [8.879, 8.308, 7.094], [6.398, 4.908, 12.082], [3.632, 4.993, 7.8], [3.628, 3.132, 5.767], [4.612, 8.27, 14.667], [9.968, 0.305, 12.254], [6.484, 8.844, 11.766], [3.684, 5.596, 11.949], [1.202, 9.896, 6.159], [1.726, 8.403, 5.68], [7.859, 4.264, 11.755], [1.096, 9.805, 7.764], [4.09, 7.516, 8.843], [7.354, 10.024, 5.681], [9.016, 5.06, 12.626], [1.523, 3.916, 11.503], [0.886, 4.791, 10.246], [10.402, 6.494, 5.947], [4.208, 8.509, 22.967], [9.465, 8.504, 22.979], [5.355, -0.244, 23.401], [2.8, 8.298, 19.146], [6.934, 3.235, 19.829], [0.429, 1.504, 21.583], [4.388, 0.932, 14.558], [5.68, 5.008, 21.582], [5.351, 3.259, 23.396], [6.979, 2.469, 14.862], [4.204, 5.005, 22.967], [8.211, 1.504, 21.396], [2.49, 1.832, 19.178], [1.546, -0.244, 21.865], [6.916, 6.773, 19.756], [0.452, 5.23, 19.233], [2.091, 8.843, 12.852], [7.845, 4.959, 19.085], [0.432, 8.506, 21.584], [8.206, 5.008, 21.396], [1.414, 8.187, 17.699], [5.998, 4.884, 18.058], [8.239, 4.332, 16.981], [1.541, 6.755, 21.861], [0.373, 9.091, 13.723], [2.561, 7.994, 16.056], [9.324, 6.455, 18.905], [2.915, -0.239, 23.34], [3.658, 9.822, 13.633], [0.108, 6.75, 23.394], [4.657, 4.808, 19.548], [5.351, 6.756, 23.398], [4.582, 3.741, 15.879], [6.883, -0.39, 19.657], [8.169, -0.244, 23.358], [6.442, 3.262, 16.584], [4.206, 1.505, 22.969], [1.498, 6.815, 19.849], [2.954, 5.002, 21.378], [1.128, 5.84, 13.074], [1.542, 3.254, 21.862], [2.96, 8.517, 21.379], [3.901, 8.692, 17.493], [5.686, 8.509, 21.588], [7.875, 1.337, 19.123], [2.261, 9.812, 15.224], [2.911, 3.257, 23.335], [9.463, 1.502, 22.979], [0.426, 5.003, 21.579], [1.484, 3.392, 19.803], [8.166, 6.757, 23.352], [6.796, 3.257, 21.878], [0.108, 3.253, 23.397], [0.614, 5.003, 17.323], [2.958, 1.504, 21.378], [9.386, -0.292, 19.316], [2.912, 6.758, 23.33], [6.433, 1.654, 17.69], [8.258, 8.562, 19.282], [9.506, 3.758, 19.172], [9.46, 5.002, 22.978], [0.554, 7.786, 15.275], [8.165, 3.255, 23.352], [8.215, 8.514, 21.397], [10.238, 3.16, 17.118], [0.112, -0.247, 23.399], [3.94, 6.51, 19.114], [6.8, -0.243, 21.882], [9.051, 1.57, 17.482], [5.685, 1.506, 21.588], [6.796, 6.757, 21.879], [3.127, 0.739, 12.134], [5.285, -0.077, 16.561], [2.525, 2.158, 15.372], [0.058, -0.352, 17.213], [2.122, -0.212, 19.561], [9.948, -0.101, 14.957], [9.223, 6.661, 16.221], [6.977, 7.141, 15.488], [4.602, 3.318, 11.071], [1.377, 1.864, 17.511], [10.515, 3.063, 15.212], [9.126, 1.832, 14.01], [5.482, 2.028, 12.937], [3.101, 3.006, 9.408], [3.13, 6.066, 15.848], [7.787, 2.734, 12.201], [5.538, 7.077, 17.46]]}, "run_times": ["melt and quench of 2 cells with the learned potential PET-MAD, 64 runs (160 atoms): 2,275 to 6,032 s each on 4 vCPUs (AMD EPYC, Intel Xeon).", "r²SCAN relaxation, 125 runs (160 atoms): 146 to 963 s each on 16 vCPUs (AMD EPYC, Intel Xeon).", "HSE06 single point, 4 runs (160 atoms): 442 to 851 s each on 16 vCPUs (AMD EPYC, Intel Xeon)."]}